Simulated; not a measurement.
{"material": "amorphous Si₅₂Li₃₅Al₁₃ oxide", "family": "silicate glasses and oxynitrides", "design": {"base": "Si", "second": "Al", "second_percent": 13, "third": "Li", "third_percent": 35, "fourth": null, "fourth_percent": 0, "nitrogen": 0}, "nominal_atomic_percent": {"Al": 5.39, "Li": 14.52, "O": 58.51, "Si": 21.58}, "method": "One cell of this glass, which learned potentials quenched from the melt and DFT then relaxed. One cell's values scatter about the glass's. Springs kept the hot anions from pairing. So fast a quench leaves more disorder than a real glass has, and the composition may really crystallise or unmix. VASP then calculated the cells in r²SCAN+rVV10 at one k-point, without spin. A cell counts as relaxed if no force is over 0.15 eV/Å. A learned potential proposes how the ions follow a strain or a field, and directions in which it slides are pinned. That can leave one cell's modulus a fifth too high. The moduli are Voigt's averages, an upper bound. Neighbours are counted within 1.32 times the cation's usual distance to its three nearest anions, and their means are over the cations. The mean bond length averages each kind of bond's median. The formation energy is from the elements' crystals and molecules, whose runs had their own cutoff and k-meshes, with no correction. The electrons' responses are plain r²SCAN's. The spectrum is of independent electrons on a finer mesh, with the empty bands raised by HSE06's shift. Tauc's line is fitted where α is 30,000 to 200,000 per cm, and no gap is given where it ends well below the cells' lowest transitions. The index is at 633 nm, from ε∞ in a finite field, with that spectrum's dispersion.", "check_against_measurements": {"summary": "Against measurements on dense films and bulk glasses of oxides and oxynitrides, this method's mean error, and its root-mean-square error in a change, were: density 1% low and 5% (45 cases); Young's modulus 18% low and 21% (29 cases); index 1% high and 3% (34 cases); dielectric constant κ 3% low and 37% (76 cases); Tauc gap 13% low and 23% (31 cases, and 1 with no value). Over amorphous materials of all sorts, they were 1% high and 2% for 50 bond lengths, and 1% high and 13% for 53 coordination numbers. No formation energy or thermal conductivity was compared.", "properties": {"density": {"bar": "met", "least_change_taken_as_resolved": "12%"}, "Young's modulus": {"bar": "missed, with an error in a change of 21% (23% among films), against a bar of 11% and 64% for predicting no change", "least_change_taken_as_resolved": "26%"}, "refractive index": {"bar": "missed, with an error in a change of 4.1% among films, against a bar of 3.5% and 19% for predicting no change", "least_change_taken_as_resolved": "7%"}, "dielectric constant κ": {"bar": "missed, with an error in a change of 37% (45% among films), against a bar of 15% and 90% for predicting no change", "least_change_taken_as_resolved": "45%"}, "Tauc gap": {"bar": "missed, with an error in a change of 23%, against a bar of 9% and 39% for predicting no change", "least_change_taken_as_resolved": "26%"}, "mean bond length": {"bar": "missed, with an error in a change of 2.7% among films, against a bar of 2% and 22% for predicting no change", "least_change_taken_as_resolved": "4%"}, "mean coordination number": {"bar": "missed, with an error in a change of 13% (15% among films), against a bar of 10% and 69% for predicting no change", "least_change_taken_as_resolved": "17%"}}}, "atoms_in_the_cell": {"Al": 5, "Li": 15, "O": 59, "Si": 22}, "density_g_per_cm3": 2.346, "youngs_modulus_gpa": 66.373, "mean_coordination": 3.952, "mean_bond_length_angstrom": 1.775, "formation_energy_ev_per_atom": -2.863, "static_dielectric_constant": 5.592, "refractive_index": 1.525, "tauc_gap_ev": 6.428, "bulk_modulus_gpa": 41.863, "shear_modulus_gpa": 26.855, "electronic_dielectric_constant": 2.299, "hse06_gap_between_levels_at_gamma_ev": 5.667, "failures": [], "structure_from_the_learned_potential": {"cubic_cell_side_angstrom": 10.865, "positions_angstrom": {"Al": [[7.119, 8.133, 8.285], [7.656, 4.654, 0.007], [3.588, 8.38, 10.281], [3.221, 2.586, 0.943], [6.338, 10.772, 10.219]], "Li": [[9.763, 5.937, 8.898], [3.902, 5.535, 4.337], [9.799, 3.602, 6.545], [5.353, 7.875, 4.416], [7.913, 4.347, 2.675], [5.896, 3.417, 7.945], [1.715, 9.366, 1.25], [1.229, 5.423, 5.312], [0.416, 1.033, 7.776], [4.308, 5.242, 0.861], [4.44, 0.276, 4.706], [4.511, 6.808, 6.669], [7.052, 0.449, 3.346], [7.13, 2.071, 5.31], [9.24, 0.673, 5.958]], "O": [[1.073, 7.593, 5.552], [1.852, 2.701, 2.025], [0.569, 3.433, 10.32], [3.174, 3.944, 10.699], [6.235, 4.947, 9.931], [1.706, 8.598, 10.349], [4.667, 2.948, 1.843], [1.35, 9.842, 4.038], [0.97, 5.207, 2.482], [0.067, 1.099, 3.53], [8.368, 8.397, 0.941], [3.903, 3.492, 4.304], [0.234, 0.463, 6.065], [4.295, 6.71, 10.236], [2.774, 9.537, 6.127], [7.858, 5.81, 1.354], [7.25, 9.181, 6.99], [7.351, 9.458, 9.625], [8.441, 7.356, 9.237], [1.511, 5.87, 10.816], [2.464, 1.26, 4.785], [4.686, 9.991, 10.184], [5.34, 9.644, 5.14], [10.092, 9.316, 9.943], [10.143, 3.409, 2.807], [5.571, 1.254, 9.329], [7.494, 3.252, 1.037], [2.899, 5.691, 6.141], [0.159, 7.587, 8.155], [9.364, 1.866, 10.762], [3.233, 8.052, 3.981], [9.06, 2.414, 5.034], [3.377, 0.338, 8.145], [9.04, 4.366, 9.811], [10.235, 6.707, 0.873], [10.655, 5.488, 6.609], [6.311, 4.111, 3.664], [6.594, 3.789, 6.272], [1.535, 7.591, 2.084], [3.422, 8.519, 8.438], [3.66, 8.594, 1.277], [9.249, 7.194, 3.219], [4.424, 4.84, 8.135], [7.313, 8.265, 4.519], [8.546, 1.428, 2.546], [5.869, 6.969, 8.156], [10.095, 2.455, 8.216], [5.651, 1.548, 3.944], [1.872, 4.775, 8.492], [1.329, 3.631, 4.476], [2.822, 3.138, 6.676], [3.17, 1.213, 10.723], [7.164, 0.549, 0.699], [9.412, 7.68, 5.91], [3.833, 6.095, 2.439], [7.735, 0.033, 5.075], [1.166, 9.975, 8.221], [7.998, 5.644, 4.856], [5.457, 6.115, 5.216]], "Si": [[0.596, 8.804, 9.195], [0.857, 6.326, 1.34], [5.192, 5.901, 9.17], [8.488, 7.18, 4.669], [6.521, 4.92, 5.15], [8.657, 8.635, 10.232], [9.623, 2.061, 3.601], [2.65, 2.85, 5.087], [9.966, 2.995, 9.701], [8.149, 1.785, 0.983], [3.188, 7.528, 2.388], [2.991, 4.653, 7.33], [0.894, 3.645, 2.856], [2.079, 8.704, 4.933], [6.892, 9.607, 5.478], [2.739, 9.764, 7.72], [10.764, 7.066, 6.595], [4.096, 0.596, 9.581], [0.986, 0.443, 4.693], [8.86, 7.019, 1.668], [5.17, 2.945, 3.365], [1.796, 4.457, 10.067]]}}, "structure_relaxed_by_dft": {"cubic_cell_side_angstrom": 10.843, "positions_angstrom": {"Al": [[7.111, 8.118, 8.274], [7.637, 4.642, 0.015], [3.59, 8.359, 10.261], [3.211, 2.587, 0.926], [6.326, 10.747, 10.204]], "Li": [[9.727, 5.88, 8.805], [3.881, 5.534, 4.33], [9.77, 3.589, 6.538], [5.332, 7.858, 4.39], [7.921, 4.345, 2.683], [5.899, 3.407, 7.977], [1.74, 9.358, 1.25], [1.194, 5.419, 5.277], [0.417, 1.013, 7.773], [4.339, 5.186, 0.866], [4.41, 0.289, 4.713], [4.495, 6.827, 6.657], [7.012, 0.416, 3.302], [7.103, 2.049, 5.293], [9.212, 0.684, 5.977]], "O": [[1.063, 7.568, 5.521], [1.854, 2.718, 2.017], [0.567, 3.424, 10.299], [3.172, 3.932, 10.651], [6.216, 4.913, 9.91], [1.722, 8.583, 10.34], [4.656, 2.966, 1.822], [1.359, 9.814, 4.007], [0.953, 5.217, 2.494], [0.073, 1.103, 3.522], [8.339, 8.396, 0.949], [3.89, 3.49, 4.289], [0.234, 0.431, 6.05], [4.288, 6.693, 10.223], [2.759, 9.513, 6.109], [7.839, 5.803, 1.355], [7.227, 9.168, 6.979], [7.347, 9.449, 9.598], [8.429, 7.333, 9.225], [1.509, 5.863, 10.798], [2.463, 1.252, 4.771], [4.68, 9.972, 10.157], [5.313, 9.625, 5.132], [10.079, 9.301, 9.928], [10.11, 3.404, 2.792], [5.573, 1.267, 9.32], [7.479, 3.243, 1.047], [2.881, 5.683, 6.114], [0.181, 7.584, 8.14], [9.346, 1.846, 10.748], [3.243, 8.014, 3.977], [9.048, 2.42, 5.036], [3.398, 0.342, 8.106], [9.014, 4.343, 9.795], [10.214, 6.714, 0.87], [10.621, 5.481, 6.617], [6.306, 4.095, 3.664], [6.583, 3.775, 6.274], [1.547, 7.589, 2.081], [3.426, 8.496, 8.416], [3.677, 8.581, 1.274], [9.24, 7.187, 3.221], [4.407, 4.831, 8.117], [7.295, 8.257, 4.505], [8.526, 1.415, 2.553], [5.866, 6.95, 8.14], [10.064, 2.431, 8.195], [5.624, 1.538, 3.915], [1.855, 4.786, 8.468], [1.309, 3.618, 4.473], [2.812, 3.129, 6.666], [3.156, 1.208, 10.694], [7.138, 0.538, 0.716], [9.39, 7.679, 5.913], [3.837, 6.067, 2.424], [7.708, 0.049, 5.062], [1.18, 9.973, 8.222], [7.989, 5.635, 4.855], [5.448, 6.103, 5.21]], "Si": [[0.609, 8.792, 9.188], [0.857, 6.329, 1.339], [5.179, 5.884, 9.152], [8.472, 7.174, 4.667], [6.513, 4.907, 5.148], [8.645, 8.62, 10.216], [9.601, 2.057, 3.6], [2.639, 2.846, 5.075], [9.944, 2.976, 9.686], [8.13, 1.774, 0.992], [3.201, 7.507, 2.378], [2.975, 4.65, 7.311], [0.884, 3.651, 2.848], [2.081, 8.674, 4.911], [6.868, 9.593, 5.468], [2.745, 9.745, 7.699], [10.745, 7.062, 6.589], [4.095, 0.604, 9.554], [0.989, 0.43, 4.678], [8.84, 7.017, 1.67], [5.155, 2.946, 3.346], [1.787, 4.456, 10.042]]}}, "run_times": ["melt and quench on the learned potential PET-MAD-S 1.6 (with VASP's single points, to correct its pressure), 6 runs (99 to 101 atoms): 3,367 to 5,909 s each on 4 vCPUs (AMD EPYC, Intel Xeon).", "r²SCAN+rVV10 relaxation in VASP, 6 runs (99 to 101 atoms): 279 to 900 s each on 16 vCPUs (AMD EPYC).", "r²SCAN response to a field in VASP, 4 runs (99 to 101 atoms): 747 to 1,358 s each on 16 vCPUs (AMD EPYC).", "r²SCAN+rVV10 force constants in VASP, 4 runs (99 to 101 atoms): 443 to 1,631 s each on 16 vCPUs (AMD EPYC, Intel Xeon).", "r²SCAN+rVV10 elastic constants in VASP, 6 runs (99 to 101 atoms): 659 to 884 s each on 16 vCPUs (AMD EPYC, Intel Xeon).", "HSE06 levels in VASP, 4 runs (99 to 101 atoms): 108 to 124 s each on 16 vCPUs (AMD EPYC).", "r²SCAN optical spectrum in VASP, 4 runs (99 to 101 atoms): 397 to 581 s each on 16 vCPUs (AMD EPYC, Intel Xeon)."]}